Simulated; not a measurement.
{"formula": "SrHfSi3O9", "space_group": "P-6c2", "property": "point defect", "of": {"defect": "F on O's site", "site": ["O", "12l", 0.0877, 0.394, 0.1157]}, "method": {"name": "r²SCAN supercell at one k-point, searched from several starting structures in PBEsol, corrected for its size, and set against HSE06's band edges", "program": "VASP 6.6.1, with our DFT code for the band edges and the permittivity, and pydefect 0.10.1 for the correction"}, "notes": ["Charges from +1 to −1 were calculated, in a supercell of 84 atoms whose images lie 10.0 Å apart. There, at one mean-value k-point, away from Γ, VASP relaxed twelve defect structures with PBEsol, and then, with r²SCAN, the best at each charge that the defect held. A relaxation stops, often at its first step in the second functional, once it is predicted to gain under 4 meV more in the first or 8 meV in the second, and that gain is counted. One that runs out of steps may have up to 50 meV left. The size correction (after Kumagai and Oba) uses a static permittivity of 8.3. Of two sites it is on the one that is lowest at a charge of +1, by 0.82 eV in PBEsol. Its other charges were started only there, and on another site its levels may differ.", "The remaining notes are on the crystal's structure and ground state.", "The gap in r²SCAN is typically 20 to 30% too narrow, by our tests."], "caution": "Some of these results are doubtful; see the notes after them.", "structure": {"cell": {"a": 6.622, "c": 10.036}, "sites": [["Sr", "2a", 0, 0, 0], ["Hf", "2c", "1/3", "2/3", 0], ["Si", "6k", 0.4333, 0.052, 0.25], ["O", "6k", 0.419, 0.2912, 0.25], ["O", "12l", 0.0877, 0.394, 0.1157]], "relaxed_in": "r²SCAN", "starting_structure": "a guess, made by putting other elements into another crystal's structure, and relaxing or resizing it with learned potentials"}, "values": {"host_band_gap_eV": 6.54, "stable_charges": [1, -1], "transition_levels": [{"charges": "+1/-1", "above_valence_band_eV": 5.15, "below_conduction_band_eV": 1.39}], "formation_energy_with_fermi_level_at_valence_band_top_eV": {"+1": -2.86, "-1": 7.44}, "formation_energy_with_fermi_level_in_mid_gap_eV": 0.41, "growth_for_these_energies": {"favours_the_defect": "most", "chemical_potentials_from_elements_at_0_K_eV": {"F": -4.97, "O": -4.53}, "in_equilibrium_with": ["elemental Si", "solid SiO₂ from the Materials Project", "solid SrHfSi₂O₇ from OQMD", "solid SrF₂ from the Materials Project", "solid HfSiO₄ from the Materials Project"]}}, "ground_state": {"method": "r²SCAN", "program": "our DFT code", "energy_above_hull_meV_per_atom": 2, "magnetic_order": "none"}, "notes_on_the_results": {"notes": ["Aligned by the mean electrostatic potential, HSE06's valence-band top lies 0.81 eV below r²SCAN's, and its conduction-band bottom 0.33 eV above r²SCAN's, whose gap is 5.40 eV with the supercell's settings. These values leave out spin–orbit coupling, which hardly changes the ground state's gap. Unless it is said below, a deep level stays put while those edges move, so its depth changes by that edge's shift.", "The level (+1/−1) takes more than one electron at once (negative U), and there the charge 0 lies 0.39 eV higher with its electron self-trapped (and its self-interaction taken out).", "At a charge of +1, it has 1 Si at 1.66 Å and 1 Hf at 2.32 Å, where O had 1 Si at 1.61 Å and 1 Hf at 2.08 Å. At a charge of −1, it has 1 Hf at 2.09 Å, 1 Sr at 2.40 Å and 2 O at 2.49 to 2.54 Å, where O had 1 Si at 1.61 Å and 1 Hf at 2.08 Å (of which 1 Si is now 2.58 Å away), and lies 1.4 Å off the site.", "These energies put the crystal 2 meV per atom above its competing phases of other formulas, which is within the functional's error, so it is taken as level with them, which narrows the chemical potentials' range or fixes them.", "The following capture's numbers are only for information, and aren't settled, since one of its two states is never stable. At a charge of 0 the defect can capture a hole from the valence-band top, which frees 5.54 eV. The atoms then move, by 4.3 amu^½ Å in mass-weighted distance, and give 1.88 eV to phonons, so the emission peaks at 3.66 eV. Of that relaxation, 0.41 eV is the correction for the cell's size, mostly for the ions' polarisation beyond it. The motion and its forces are only those within the cell. By the forces that set off that motion, the phonons' mean energy is 68 meV, and so the Huang–Rhys factor is 28. That makes the band 0.84 eV wide at half its height in the cold, and 0.90 eV at 300 K. The two states' parabolas cross 1.8 eV up, which is the classical barrier to capture without light. Any error in HSE06's gap passes into these energies. This capture is at the level (+1/0), 5.54 eV above the valence-band top and 1.01 eV below the conduction-band bottom. That isn't among the levels above, since the state at a charge of 0 misses being stable by 0.39 eV where it comes nearest. In that state the electron traps itself. 68% of its orbital is on one Hf, with 9% on one O nearby. The Hf's 5 bonds to O, of 1.97 to 2.06 Å, lengthen by between 0.02 and 0.10 Å, and its bond to F, of 2.32 Å, lengthens by 0.21 Å. The Hf moves 0.20 Å relative to those neighbours.", "With the Fermi level at the valence-band top, the formation energy is 2.68 eV at a charge of 0. By these runs that charge is never stable.", "F₂ and O₂ are taken as no richer than at 1000 K and 1 bar, and all else is at 0 K. With the Fermi level less than 2.86 eV above the valence-band top its energy is below zero, so it would form until it had pushed the Fermi level back.", "Only the nearest neighbours are listed, so longer bonds may be left out. HSE06 often makes so wide a gap too narrow, by a few tenths of an eV or, in the widest, by over 2 eV, so levels may lie further from one edge or both than is given, and one just inside the true gap may be missed. The edges' error also passes into the formation energies of charged states, and of those with a shallow or localised carrier."], "on_the_method": {"known_error": "Twenty donors' levels were 0.15 eV from measured ones on average, but the seven deeper than 0.1 eV were 0.4 off and the worst 1.4; formation energies were 0.5 eV off for Schottky and Frenkel pairs, nearly all in halides, and a like calculation of neutral oxygen vacancies was 0.8 eV off."}}, "run_times": {"this_property": ["Our DFT code, r²SCAN single point (28 atoms, 48 k-points): 16 s on 4 vCPUs (Intel Xeon).", "Our DFT code, HSE06 single point with band energies (28 atoms, 18 k-points, bands at 1 k-point): 89 s on 16 vCPUs (Intel Xeon).", "Our DFT code, r²SCAN single point with band energies (28 atoms, 75 k-points, bands at 4 k-points): 23 s on 4 vCPUs (Intel Xeon).", "Our DFT code, r²SCAN DFPT Γ-point phonons, permittivity and Born charges with their ground state (28 atoms, 48 k-points, further k-points of its own for the field's response): 80 s on 16 vCPUs (AMD EPYC).", "pydefect, finite-size charge corrections, 14 runs: 2 to 3 s each on 4 vCPUs (AMD EPYC), summing to 38 s.", "Its runs, timed or not, include those on the perfect crystal, and any on an element, but not those behind its hull of competing phases."]}}